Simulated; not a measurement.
{"formula": "Al4SiO8", "space_group": "C2/m", "property": "point defect", "of": {"defect": "interstitial Si"}, "method": {"name": "r²SCAN supercell at one k-point, searched from several starting structures in PBEsol, corrected for its size, and set against HSE06's band edges", "program": "VASP 6.6.1, with our DFT code for the band edges and the permittivity, and pydefect 0.10.1 for the correction"}, "notes": ["Charges from +4 to −2 were calculated, in a supercell of 104 atoms whose images lie 10.7 Å apart. There, at one mean-value k-point, away from Γ, VASP relaxed 26 defect structures with PBEsol, and then, with r²SCAN, the best at each charge that the defect held. A relaxation stops, often at its first step in the second functional, once it is predicted to gain under 4 meV more in the first or 8 meV in the second, and that gain is counted. One that runs out of steps may have up to 50 meV left. The size correction (after Kumagai and Oba) uses a static permittivity of 7.1 to 10.0 by axis.", "The remaining notes are on the crystal's structure and ground state.", "The gap in r²SCAN is typically 20 to 30% too narrow, by our tests."], "caution": "Some of these results are doubtful; see the notes after them.", "values": {"host_band_gap_eV": 6.63, "stable_charges": [4, 2, 0, -1, -2], "transition_levels": [{"charges": "+4/+2", "above_valence_band_eV": 2.95, "below_conduction_band_eV": 3.68}, {"charges": "+2/0", "above_valence_band_eV": 4.24, "below_conduction_band_eV": 2.39}, {"charges": "0/-1", "above_valence_band_eV": 5.85, "below_conduction_band_eV": 0.78}, {"charges": "-1/-2", "above_valence_band_eV": 6.48, "below_conduction_band_eV": 0.15}], "formation_energy_with_fermi_level_at_valence_band_top_eV": {"+4": -8.7, "+2": -2.79, "+1": 1.97, "0": 5.68, "-1": 11.53, "-2": 18.01}, "formation_energy_with_fermi_level_in_mid_gap_eV": 3.83, "growth_for_these_energies": {"favours_the_defect": "most", "chemical_potentials_from_elements_at_0_K_eV": {"Si": 0.0}, "in_equilibrium_with": ["the phases into which the crystal would decompose, in its place", "elemental Si"]}, "opposite_growth": {"chemical_potentials_from_elements_at_0_K_eV": {"Si": -6.91}, "in_equilibrium_with": ["the phases into which the crystal would decompose, in its place", "O₂ gas at 1000 K and 1 bar", "solid Al₂O₃ from the Materials Project", "solid Al₂SiO₅ from the Materials Project"], "adds_to_formation_energy_eV": 6.91}, "unpaired_electrons": {"+4": 0, "+2": 0, "0": 0, "-1": 1, "-2": 0}, "capture_of_a_carrier": {"charge_before": -1, "captures": "hole", "zero_phonon_line_eV": 5.85, "relaxation_energy_eV": 1.49, "mean_phonon_energy_meV": 74, "huang_rhys_factor": 20.2, "classical_barrier_to_nonradiative_capture_eV": 3.18, "emission_peak_if_radiative_eV": 4.36, "emission_width_at_300_K_eV": 0.83}}, "structure": {"cell": {"a": 11.779, "b": 2.854, "c": 9.036, "beta": 125.56}, "sites": [["Al", "4i", 0.2415, 0, 0.6399], ["Al", "4i", 0.4611, 0, 0.2804], ["Si", "2a", 0, 0, 0], ["O", "4i", 0.1116, 0, 0.6974], ["O", "4i", 0.1577, 0, 0.2116], ["O", "4i", 0.3558, 0, 0.5391], ["O", "4i", 0.4427, 0, 0.0728]], "relaxed_in": "r²SCAN", "starting_structure": "a calculated one from the Open Quantum Materials Database"}, "ground_state": {"method": "r²SCAN", "program": "our DFT code", "energy_above_hull_meV_per_atom": 61, "magnetic_order": "none"}, "notes_on_the_results": {"notes": ["Aligned by the mean electrostatic potential, HSE06's valence-band top lies 0.94 eV below r²SCAN's, and its conduction-band bottom 0.15 eV above r²SCAN's, whose gap is 5.54 eV with the supercell's settings. Unless it is said below, a deep level stays put while those edges move, so its depth changes by that edge's shift.", "The level (+4/+2) takes more than one electron at once (negative U), and there the charge +3 lies 0.62 eV higher with its electron self-trapped (and its self-interaction taken out). The level (+2/0) takes more than one electron at once (negative U), and there the charge +1 lies 0.52 eV higher.", "At a charge of +2, it has 3 O at 1.79 to 1.83 Å. At a charge of +4, it has 5 O at 1.71 to 1.89 Å, and 2 Al atoms have moved 1.6 to 1.7 Å away from it. At a charge of 0, it has 2 O at 1.75 to 1.93 Å. At a charge of −1, with one unpaired electron and 64% of the atoms' spin on two O, one Si and two Al, it has 3 O at 1.88 to 2.18 Å and 1 Si at 2.19 Å. At a charge of −2, it has 2 O at 2.24 to 2.28 Å and 3 Al at 2.30 to 2.71 Å.", "These energies put the crystal 61 meV per atom above its competing phases of other formulas, so it is taken as level with them, which narrows the chemical potentials' range or fixes them.", "At a charge of −1 the defect can capture a hole from the valence-band top, which frees 5.85 eV. The atoms then move, by 2.6 amu^½ Å in mass-weighted distance, and give 1.49 eV to phonons, so the emission peaks at 4.36 eV. Of that relaxation, 0.43 eV is the correction for the cell's size, mostly for the ions' polarisation beyond it. The motion and its forces are only those within the cell. By the forces that set off that motion, the phonons' mean energy is 74 meV, and so the Huang–Rhys factor is 20. That makes the band 0.78 eV wide at half its height in the cold, and 0.83 eV at 300 K. The two states' parabolas cross 3.2 eV up, which is the classical barrier to capture without light. Any error in HSE06's gap passes into these energies. Stiff modes rule the phonons' mean energy, so the Huang–Rhys factor is a lower bound. The hole is taken from its band's edge, though by this method it first traps itself in this crystal, by 0.79 eV, which would lower the zero-phonon line by as much. In our tests in GaN, this method's emission peaks were 0.15 to 0.9 eV too low.", "That near the conduction-band bottom, and at so high a charge, (−1/−2) may not lie in the gap at all, given the error of the correction for the cell's size.", "With the Fermi level at the valence-band top, the formation energy is −5.13 eV at a charge of +3. By these runs that charge is never stable.", "O₂ is taken as no richer than at 1000 K and 1 bar, and all else is at 0 K. With the Fermi level less than 2.17 eV above the valence-band top its energy is below zero, so it would form until it had pushed the Fermi level back. No growth is in equilibrium with so unstable a crystal. Its own atoms' chemical potentials are on average 0.06 eV higher than those that are used, and one element's may be many times that, which would shift the formation energies, but not the levels.", "The size correction reaches 3.5 eV, so the energy at a charge of +4 is less sure. The level (−1/−2) lies inside r²SCAN's own conduction band, and would leave the gap if it moved with that edge to HSE06's. Each charge's spin was chosen at a k-point that splits degenerate levels, and in PBEsol unless another came close there, so a higher one may be the true one. Only its likeliest places were calculated, so a lower one may have been missed. Only the nearest neighbours are listed, so longer bonds may be left out. HSE06 often makes so wide a gap too narrow, by a few tenths of an eV or, in the widest, by over 2 eV, so levels may lie further from one edge or both than is given, and one just inside the true gap may be missed. The edges' error also passes into the formation energies of charged states, and of those with a shallow or localised carrier."], "on_the_method": {"known_error": "This sort of defect wasn't checked systematically, but donors' levels deeper than 0.1 eV were 0.4 eV from measured ones on average, and anion vacancies' 0.6 eV; formation energies were 0.5 eV off for Schottky and Frenkel pairs, nearly all in halides, and a like calculation of neutral oxygen vacancies was 0.8 eV off."}}, "run_times": {"this_property": ["Our DFT code, r²SCAN single point (13 atoms, 80 k-points): 5 s on 4 vCPUs (Intel Xeon 6975P-C).", "Our DFT code, HSE06 single point with band energies (13 atoms, 48 k-points, bands at 1 k-point): 3.9 min on 16 vCPUs (AMD EPYC).", "Our DFT code, r²SCAN single point with band energies (13 atoms, 144 k-points, bands at 4 k-points): 7 s on 4 vCPUs (AMD EPYC).", "Our DFT code, r²SCAN DFPT Γ-point phonons, permittivity and Born charges with their ground state (13 atoms, 80 k-points, further k-points of its own for the field's response): 16 s on 16 vCPUs (AMD EPYC).", "pydefect, finite-size charge corrections, 34 runs: 2 to 3 s each on 4 vCPUs, summing to 75 s.", "Its runs, timed or not, include those on the perfect crystal, and any on an element, but not those behind its hull of competing phases."]}}